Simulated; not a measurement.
{"formula": "CsNaAg2Po2", "space_group": "P-3m1", "property": "Bader charges", "method": {"name": "r²SCAN+rVV10, with Bader's analysis of the density", "program": "our DFT code", "known_error": "In our tests on over 100 crystals, our DFT code's and VASP's mean charges of an element differed by 0.01 e in the median, and by about 0.3 e at most, in perchlorates, where our DFT code's match a calculation with all the electrons."}, "notes": ["A Bader charge is not an oxidation state: in a salt it's usually smaller, and in an alloy it also counts how the atoms share the space.", "Our own script averages the atoms' charges, and gives any maximum of the density on a bond between two like atoms of a non-metal or metalloid to those atoms.", "The values leave out spin–orbit coupling.", "The remaining notes are on the crystal's structure and ground state.", "Nearly all the compounds of Po from which the hull is built are copies of like elements' compounds, so a missing competing phase is likelier than usual.", "Without spin–orbit coupling, the gap in r²SCAN+rVV10 of a compound of Pb, Bi or Po can be far wider than the real one, as it is in PbTe and Bi₂Te₃.", "With spin–orbit coupling a gap in r²SCAN+rVV10 is usually too narrow, so it needn't be nearer the real one than the gap without."], "values": {"mean_charges_e": {"Cs": 0.73, "Na": 0.83, "Ag": -0.06, "Po": -0.72}, "mean_basin_volumes_Å3": {"Cs": 41.0, "Na": 9.4, "Ag": 26.3, "Po": 45.0}}, "structure": {"cell": {"a": 4.944, "c": 9.112}, "sites": [["Cs", "1a", 0, 0, 0], ["Na", "1b", 0, 0, 0.5], ["Ag", "2d", "1/3", "2/3", 0.3588], ["Po", "2d", "1/3", "2/3", 0.7113]], "relaxed_in": "r²SCAN+rVV10", "starting_structure": "a guess, made by putting other elements into another crystal's structure, with its cell estimated from like compounds, by learned potentials and a fit to DFT's volumes"}, "ground_state": {"method": "r²SCAN+rVV10", "program": "our DFT code", "energy_above_hull_meV_per_atom": 15, "magnetic_order": "none"}, "run_times": {"this_property": ["Our DFT code, r²SCAN+rVV10 single point with Bader charges (6 atoms, 243 k-points): 33 s on 4 vCPUs (Intel Xeon)."]}}